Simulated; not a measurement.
{"formula": "BaNbO(IO3)5", "space_group": "Cc", "property": "orbital make-up of the electronic states", "method": {"name": "r²SCAN, with Löwdin's projections of the states", "program": "our DFT code", "known_error": "In our tests on 61 crystals, our DFT code and VASP agreed within 0.05 eV on a centre and 1 point on a share nine times in ten, but another choice of orbitals often changes a share by 10 to 60% of itself, and typically moves a centre by 0.1 eV, or by 0.3 for an early metal's d and 0.7 for a metal's p."}, "notes": ["Our DFT code projects the states on free atoms' orbitals, made orthogonal by Löwdin's method, and our own script averages over energy, so counts and shares are approximate.", "A shell's centre is the mean energy of the middle 80% of its filled states, over all its element's atoms, and its marks are the means around their 10% and 90% points. Its count includes its share of the bonds, so a formally empty shell has one too.", "What a shell has below the lowest energy that is counted, as in the 2s bands of N, O and F, is left out, so its count can be short.", "Energies are from the valence-band top, and states are counted down to −12 eV, or −17 for Ba 5p. A shell may have gaps between its marks, so its centre is a mean and needn't be a level. Weight in a distant band can pull a mark far out, and the centre too.", "The shares of the highest filled and the lowest empty state are means over any states that are degenerate with them. Those within 0.3 eV can differ, since a flatter band nearby can outweigh that state.", "The rest of the states lies in shells that aren't named, such as most elements' outer s, or in no orbital, as between the atoms. Most metals' empty p shells aren't projected on, so their neighbours' counts and shares take in part of that weight.", "The empty d shell of Ba is projected on for the shares, and not for the counts.", "The d shell of Ba is wide enough to take in part of the neighbours' states, so its weight in the filled states can be too high.", "These states are calculated without spin–orbit coupling, which would split Ba 5p and I 5p.", "The remaining notes are on the crystal's structure and ground state.", "In a wide-gap oxide of Ti, V, Nb, Ta, Mo or W, the gap in r²SCAN is typically 0 to 15% below the measured edge of absorption, by our tests."], "values": {"filled_shells": {"Ba 5p": {"electrons_per_atom": 5.9, "centre_eV": -9.82, "lower_mark_eV": -10.5, "upper_mark_eV": -8.7}, "Nb 4d": {"electrons_per_atom": 2.6, "centre_eV": -3.46, "lower_mark_eV": -6.3, "upper_mark_eV": -1.7}, "I 5p": {"electrons_per_atom": 2.2, "centre_eV": -4.88, "lower_mark_eV": -7.3, "upper_mark_eV": -2.0}, "O 2p": {"electrons_per_atom": 4.9, "centre_eV": -2.14, "lower_mark_eV": -5.5, "upper_mark_eV": -0.5}}, "shares_within_0.3_eV_of_the_valence_band_top_percent": {"O 2p": 86, "I 5p": 5, "the rest": 8}, "shares_within_0.3_eV_of_the_conduction_band_bottom_percent": {"Nb 4d": 52, "I 5p": 22, "O 2p": 19, "the rest": 7}, "shares_of_the_highest_filled_state_percent": {"O 2p": 82, "I 5p": 6, "Nb 4d": 1, "the rest": 11}, "shares_of_the_lowest_empty_state_percent": {"Nb 4d": 49, "I 5p": 24, "O 2p": 19, "the rest": 8}}, "structure": {"cell": {"a": 14.063, "b": 7.515, "c": 14.913, "beta": 112.68}, "sites": [["Ba", "4a", -0.0006, 0.1449, -0.0001], ["Nb", "4a", 0.188, 0.472, 0.9095], ["I", "4a", 0.0381, 0.3279, 0.6674], ["I", "4a", 0.0526, 0.1569, 0.2804], ["I", "4a", 0.2553, 0.1524, 0.5734], ["I", "4a", 0.2953, 0.2955, 0.2255], ["I", "4a", 0.3488, 0.1269, 0.8843], ["O", "4a", 0.0244, 0.0926, 0.6449], ["O", "4a", 0.0656, 0.366, 0.3544], ["O", "4a", 0.1107, 0.2981, 0.8011], ["O", "4a", 0.1239, 0.1116, 0.4966], ["O", "4a", 0.1543, 0.3639, 0.9959], ["O", "4a", 0.2039, 0.3872, 0.2748], ["O", "4a", 0.214, 0.1074, 0.1671], ["O", "4a", 0.2368, 0.2898, 0.664], ["O", "4a", 0.2481, 0.0201, 0.9083], ["O", "4a", 0.2773, 0.3371, 0.4945], ["O", "4a", 0.325, 0.3568, 0.9242], ["O", "4a", 0.3789, 0.1885, 0.3373], ["O", "4a", 0.412, 0.1331, 0.1678], ["O", "4a", 0.453, 0.4401, 0.8123], ["O", "4a", 0.4576, 0.0668, 0.9925], ["O", "4a", 0.4788, 0.2376, 0.6659]], "relaxed_in": "r²SCAN", "starting_structure": "a measured one from the Crystallography Open Database"}, "ground_state": {"method": "r²SCAN", "program": "our DFT code", "energy_above_hull_meV_per_atom": 0, "magnetic_order": "none"}, "notes_on_the_results": {"notes": ["The highest energy at which Ba 5p holds most of the states is −9.46 eV, and the next band begins 3.00 eV above that."]}, "run_times": {"this_property": ["Our DFT code, r²SCAN single point with density of states, 2 runs (46 atoms, 4×4×4 k-mesh, 9×9×9 k-mesh for the density of states): 21 to 22 min each on 16 vCPUs (AMD EPYC).", "Of these, the runs added for the analysis of the shells (methods run: r²SCAN) used 5.8 vCPU-hours.", "Of these, the runs added for the analysis of the band edges (methods run: r²SCAN) used 5.6 vCPU-hours.", "A calculation may also rest on runs that weren't added for it."]}}